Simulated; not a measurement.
{"formula": "CaLaZnAl", "space_group": "F-43m", "property": "relaxed structure and formation energy", "method": {"name": "r²SCAN", "program": "dft", "known_error": "On alloys and other crystals with few anions or none in our tests, it missed measured formation enthalpies by 0.05 eV per atom and volumes by 1.5% on average. Its competing phases and elements may have used any of our builds. Put on one zero, their energies agreed within 0.13 meV per atom in nine of ten, but about one magnetic run in fifty ended in another state."}, "notes": ["A learned potential took the relaxation's first steps, and DFT finished it. No distortion of lower symmetry was looked for, except any that an order of spins or orbitals brings, so the crystal may be unstable against one.", "The hull is built from a list of measured and predicted phases of these elements, in the same method. Most of those were relaxed by a learned potential and then loosely by DFT, which in a few left the potential's cell as it was.", "The states at the Fermi level are averaged over about 0.1 eV.", "Our list of phases has no other structure of this formula, so none was compared."], "values": {"formation_energy_eV_per_atom": -0.326, "energy_above_hull_meV_per_atom": 40, "cohesive_energy_eV_per_atom": 3.1, "band_gap_eV": 0.0, "states_at_fermi_level_per_eV_per_atom": 0.41, "unenhanced_sommerfeld_coefficient_mJ_per_K2_per_mol_of_atoms": 0.96, "density_g_per_cm3": 4.27, "volume_Å3_per_atom": 26.39, "magnetic_order": "none", "dimensions_of_bonding": 3, "is_polar": false, "nearest_neighbours_Å": {"Ca–Al": 3.25, "Ca–Zn": 3.25, "La–Zn": 3.25}, "neighbours": {"Ca": "4 Zn at 3.25 Å, 4 Al at 3.25 Å and 6 La at 3.75 Å", "La": "4 Zn at 3.25 Å, 4 Al at 3.25 Å and 6 Ca at 3.75 Å", "Zn": "4 Ca at 3.25 Å and 4 La at 3.25 Å", "Al": "4 Ca at 3.25 Å and 4 La at 3.25 Å"}, "shortest_distances_of_other_pairs_Å": {"Zn–Al": 3.75}, "lowest_mixture_of_other_formulas": [{"formula": "CaLaZn2", "space_group": "Fm-3m", "share_of_atoms": 0.385, "formation_energy_eV_per_atom": -0.322, "structure_is_from": "the Materials Project"}, {"formula": "LaAl2", "space_group": "Fd-3m", "share_of_atoms": 0.288, "formation_energy_eV_per_atom": -0.541, "structure_is_from": "the Materials Project"}, {"formula": "CaLaAl", "space_group": "P6_3/mmc", "share_of_atoms": 0.173, "formation_energy_eV_per_atom": -0.328, "structure_is_from": "OQMD"}, {"formula": "Ca5Zn3", "space_group": "I4/mcm", "share_of_atoms": 0.154, "formation_energy_eV_per_atom": -0.191, "structure_is_from": "the Materials Project"}], "energy_above_that_mixture_meV_per_atom": 40}, "structure": {"cell": {"a": 7.502}, "sites": [["Ca", "4a", 0, 0, 0], ["La", "4b", 0.5, 0.5, 0.5], ["Zn", "4c", 0.25, 0.25, 0.25], ["Al", "4d", 0.75, 0.75, 0.75]], "relaxed_in": "r²SCAN", "before_relaxation": {"source": "a calculated one from the Alexandria database", "space_group": "F-43m", "cell": {"a": 7.516}, "sites": [["Ca", "4a", 0, 0, 0], ["La", "4b", 0.5, 0.5, 0.5], ["Zn", "4c", 0.25, 0.25, 0.25], ["Al", "4d", 0.75, 0.75, 0.75]]}}, "notes_on_the_results": {"notes": ["The formation energy is relative to fcc Ca, double hcp La, hcp Zn and fcc Al.", "No lower state came from starting with parallel or opposed spins."]}, "run_times": {"relaxation_and_ground_state": ["The learned potential PET-MAD, first guess at the structure, which DFT may not use (4 atoms): 9 s on 4 vCPUs (Intel Xeon).", "r²SCAN single point, 9 runs: from 6 s (4 atoms, 7×7×7 k-mesh, light settings) to 23 s (8 atoms, 256 k-points, spin-polarised, light settings) on 4 vCPUs (AMD EPYC), summing to 97 s.", "r²SCAN relaxation, 2 runs (4 atoms, 4 steps): 9 s (7×7×7 k-mesh) and 18 s (2,000 k-points) on 4 vCPUs (AMD EPYC).", "r²SCAN single point with band energies (4 atoms, 432 k-points, bands at 83 k-points): 12 s on 4 vCPUs (AMD EPYC).", "Together these used 9.7 vCPU-minutes."]}}